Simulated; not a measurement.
{"formula": "C10H11NO4", "space_group": "P-1", "property": "relaxed structure and formation energy", "method": {"name": "r²SCAN+rVV10", "program": "dft", "known_error": "On molecular and organic crystals with hydrogen in our tests, none with a Hubbard U, it put 14 formation energies 0.1 eV per atom below their measured enthalpies, and made volumes 5% too small, on average. Its competing phases and elements may have used any of our builds. Put on one zero, their energies agreed within 0.13 meV per atom in nine of ten, but about one magnetic run in fifty ended in another state."}, "notes": ["A learned potential took the relaxation's first steps, and DFT finished it. No distortion of lower symmetry was looked for, except any that an order of spins or orbitals brings, so the crystal may be unstable against one.", "The hull is built from a list of measured and predicted phases of these elements, in the same method. Most of those were relaxed by a learned potential and then loosely by DFT, which in a few left the potential's cell as it was.", "The formation energy leaves out zero-point energy, which matters with so much hydrogen.", "The cohesive energy is relative to free atoms, and not to free molecules.", "An organic compound can lie far above the hull and still keep, since its bonds change only over high barriers.", "The groups are judged by their atoms' distances, and leave out bonds to metals.", "A label such as C1 counts that element's sites, in the structure's order.", "The formation energy is relative to graphite, H₂ molecules, O₂ molecules and N₂ molecules.", "Our list of phases has no other structure of this formula, so none was compared.", "In a crystal of molecules, the gap in r²SCAN+rVV10 was typically 35 to 45% narrower than by G₀W₀ in our tests."], "values": {"formation_energy_eV_per_atom": -0.247, "energy_above_hull_meV_per_atom": 304, "cohesive_energy_eV_per_atom": 4.82, "band_gap_eV": 2.96, "gap_is_direct": false, "least_direct_gap_eV": 2.97, "density_g_per_cm3": 1.49, "volume_Å3_per_atom": 8.94, "magnetic_order": "none", "covalent_groups_of_non_metals_per_formula_unit": {"C10H11NO4": 1}, "dimensions_of_bonding": 0, "is_polar": false, "nearest_neighbours_Å": {"C–H": 1.08, "C–O": 1.22, "O–N": 1.23, "C–C": 1.38}, "neighbours": {"C1 and C10": "3 H at 1.09 Å and 1 C at 1.51 Å", "C2": "2 O at 1.22 and 1.33 Å (125° apart) and 1 C at 1.49 Å", "C3, C5, C6 and C8": "1 H at 1.08 Å and 2 C at 1.38 to 1.40 Å (C–C–C 118 to 120°)", "C4": "3 C (2 at 1.40 and 1 at 1.49 Å)", "C7": "2 C at 1.39 Å and 1 N at 1.46 Å", "C9": "1 H at 1.09 Å, 1 O at 1.47 Å and 2 C at 1.51 Å", "H1, H2, H3, H4, H5, H6, H7, H8, H9, H10 and H11": "1 C at 1.08 to 1.09 Å", "O1": "1 C at 1.22 Å", "O2": "2 C at 1.33 and 1.47 Å (118° apart)", "O3 and O4": "1 N at 1.23 Å", "N": "2 O at 1.23 Å (124° apart) and 1 C at 1.46 Å"}, "lowest_mixture_of_other_formulas": [{"formula": "C", "share_of_atoms": 0.385}, {"formula": "H2O", "space_group": "R-3", "share_of_atoms": 0.346, "formation_energy_eV_per_atom": -1.067, "structure_is_from": "the Materials Project"}, {"formula": "NH3·H2O", "space_group": "Pbca", "share_of_atoms": 0.269, "formation_energy_eV_per_atom": -0.675}], "energy_above_that_mixture_meV_per_atom": 304}, "structure": {"cell": {"a": 6.472, "b": 7.012, "c": 10.397, "alpha": 95.39, "beta": 92.74, "gamma": 97.31}, "sites": [["C", "2i", 0.0515, 0.2744, 0.0367], ["C", "2i", 0.228, 0.2088, 0.7571], ["C", "2i", 0.2254, 0.861, 0.667], ["C", "2i", 0.2357, 0.0564, 0.6479], ["C", "2i", 0.23, 0.7241, 0.5625], ["C", "2i", 0.2504, 0.1146, 0.5235], ["C", "2i", 0.2487, 0.7865, 0.4403], ["C", "2i", 0.2586, 0.98, 0.4185], ["C", "2i", 0.268, 0.2836, 0.9872], ["C", "2i", 0.4277, 0.2256, 0.0814], ["H", "2i", 0.0034, 0.1325, 0.0688], ["H", "2i", 0.0613, 0.6986, 0.0386], ["H", "2i", 0.0514, 0.3835, 0.1187], ["H", "2i", 0.2127, 0.8152, 0.763], ["H", "2i", 0.2208, 0.5727, 0.577], ["H", "2i", 0.2558, 0.266, 0.5094], ["H", "2i", 0.2735, 0.0231, 0.3219], ["H", "2i", 0.318, 0.4261, 0.9568], ["H", "2i", 0.3804, 0.0792, 0.1067], ["H", "2i", 0.4423, 0.3256, 0.1693], ["H", "2i", 0.4204, 0.771, 0.9601], ["O", "2i", 0.1955, 0.3723, 0.7409], ["O", "2i", 0.2612, 0.1446, 0.8714], ["O", "2i", 0.2451, 0.4725, 0.3493], ["O", "2i", 0.3032, 0.7028, 0.2256], ["N", "2i", 0.2657, 0.6438, 0.3306]], "relaxed_in": "r²SCAN+rVV10", "before_relaxation": {"source": "a measured one from the Crystallography Open Database", "space_group": "P-1", "cell": {"a": 6.729, "b": 7.192, "c": 10.388, "alpha": 94.75, "beta": 92.5, "gamma": 95.9}, "sites": [["C", "2i", 0.0568, 0.2707, 0.0403], ["C", "2i", 0.2268, 0.211, 0.7557], ["C", "2i", 0.2328, 0.8725, 0.6702], ["C", "2i", 0.2358, 0.0607, 0.648], ["C", "2i", 0.2414, 0.7373, 0.5676], ["C", "2i", 0.2465, 0.1155, 0.5225], ["C", "2i", 0.255, 0.7968, 0.4443], ["C", "2i", 0.2579, 0.9824, 0.4192], ["C", "2i", 0.2609, 0.2833, 0.9861], ["C", "2i", 0.4231, 0.2311, 0.0765], ["H", "2i", 0.0234, 0.1449, 0.0682], ["H", "2i", 0.0424, 0.7052, 0.0265], ["H", "2i", 0.0565, 0.3642, 0.1145], ["H", "2i", 0.2248, 0.8362, 0.7559], ["H", "2i", 0.2382, 0.6081, 0.5814], ["H", "2i", 0.246, 0.2441, 0.5078], ["H", "2i", 0.2675, 0.0182, 0.3335], ["H", "2i", 0.2973, 0.413, 0.9608], ["H", "2i", 0.3875, 0.1037, 0.101], ["H", "2i", 0.4376, 0.3194, 0.1543], ["H", "2i", 0.4503, 0.7638, 0.9669], ["O", "2i", 0.1984, 0.37, 0.7379], ["O", "2i", 0.255, 0.1477, 0.8712], ["O", "2i", 0.2618, 0.4906, 0.3572], ["O", "2i", 0.2977, 0.7099, 0.2282], ["N", "2i", 0.2722, 0.6556, 0.3357]]}}, "measured": ["Measured at 153 K: a = 6.729 Å, b = 7.192 Å, c = 10.388 Å, α = 94.75°, β = 92.50° and γ = 95.90° (Zou et al., Acta Crystallographica E, 2011; COD 2232116). The relaxed volume is 6.5% smaller. In the measured cell, the relaxed fractional coordinates put every atom but H within 0.18 Å of its measured place, and every H within 0.27 Å. A measured place of H is often rough, above all where it was found with X-rays, which hardly see H and put it too near the atom that it is bonded to."], "notes_on_the_results": {"notes": ["Its volume ends 7% smaller than in the measured structure from which it began. The calculation leaves out thermal and zero-point expansion.", "The strongest bonds, judged by their lengths, form separate C₁₀H₁₁O₄N groups, and the shortest contact between those is H–H at 2.23 Å. Between atoms other than H it is C–O at 3.01 Å.", "No moments survive from a start with parallel spins.", "The band gap is indirect, from a point near k = (0.23, −0.5, 0.33) to the zone-boundary point k = (0, 0.5, −0.5). At their nearest, the two edges' k-points lie 0.24 Å⁻¹ apart. The least direct gap lies at a point near k = (0.13, −0.39, 0.25). Here k is in the reciprocal axes of the conventional cell."]}, "run_times": {"relaxation_and_ground_state": ["The learned potential PET-MAD, first guess at the structure, which DFT may not use (52 atoms): 32 s on 4 vCPUs (Intel Xeon).", "r²SCAN+rVV10 single point (52 atoms, 24 k-points, spin-polarised): 6 s on 16 vCPUs (AMD EPYC).", "r²SCAN+rVV10 relaxation, 3 runs (52 atoms): from 10 s (24 k-points, 2 steps) to 33 s (24 k-points, 14 steps) on 16 vCPUs (Intel Xeon), summing to 68 s.", "r²SCAN+rVV10 single point with band energies, 2 runs (52 atoms, 24 k-points): 13 s (bands at 68 k-points) and 20 s (bands at 88 k-points) on 16 vCPUs.", "Together these used 31 vCPU-minutes."]}}